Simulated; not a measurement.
{"formula": "KHg(CN)2I", "space_group": "Cmcm", "property": "effective masses", "method": {"name": "r²SCAN+rVV10 without spin–orbit coupling or phonons, as the bare bands' conductivity masses, averaged over each edge's carriers at 300 K", "program": "The DFT code and BoltzTraP2 26.3.1", "known_error": "In our tests against HSE06 with spin–orbit coupling, r²SCAN's mean masses were 8% off for the electrons of 12 semiconductors and 13% off for the holes of nine, which were mostly too light."}, "notes": ["A carrier's mass is the harmonic mean over directions.", "The distance to the next band is the least at one k-point, among the states within 0.1 eV of the edge.", "Spin–orbit coupling on its heavy atoms can change the masses markedly.", "Coordinates of k are in the reciprocal axes of the conventional cell.", "The remaining notes are on the crystal's structure and ground state.", "The gap in r²SCAN+rVV10 is typically 20 to 30% too narrow, by our tests.", "With spin–orbit coupling a gap in r²SCAN+rVV10 is usually too narrow, so it needn't be nearer the real one than the gap without."], "structure": {"cell": {"a": 4.394, "b": 15.98, "c": 9.542}, "sites": [["K", "4c", 0, 0.2373, 0.25], ["Hg", "4a", 0, 0, 0], ["C", "8f", 0, 0.1231, 0.5563], ["N", "8f", 0, 0.1934, 0.5857], ["I", "4c", 0, 0.553, 0.25]], "relaxed_in": "r²SCAN+rVV10", "starting_structure": "a calculated one from the Materials Project"}, "values": {"electron_mass_mₑ": 0.8, "electron_masses_by_direction_mₑ": {"along c": 0.44, "along a": 0.69, "along b": 40}, "electron_density_of_states_mass_mₑ": 1.9, "effective_density_of_conduction_states_at_300_K_per_cm3": 6.8e+19, "conduction_bottom_at": "zone-boundary point k = (0.5, 0.5, 0)", "distance_to_the_next_conduction_band_eV": 0.63, "hole_mass_mₑ": 0.93, "hole_masses_by_direction_mₑ": {"along a": 0.54, "along c": 0.75, "along b": 40}, "hole_density_of_states_mass_mₑ": 1.6, "effective_density_of_valence_states_at_300_K_per_cm3": 5e+19, "valence_top_at": "Γ", "distance_to_the_next_valence_band_eV": 0.22}, "ground_state": {"method": "r²SCAN+rVV10", "program": "dft", "energy_above_hull_meV_per_atom": 368, "magnetic_order": "none"}, "run_times": {"this_property": ["r²SCAN+rVV10 single point with band energies, 5 runs (14 atoms, 48 k-points): from 9 s (bands at 45 k-points) to 16 s (bands at 320 k-points) on 16 vCPUs (AMD EPYC), summing to 68 s.", "BoltzTraP2, band interpolation and Boltzmann transport (14 atoms, 3 bands, 511 irreducible k-points): 4 s on 4 vCPUs (AMD EPYC).", "Together these used 18 vCPU-minutes."]}}